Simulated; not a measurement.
{"formula": "CaZrSb2", "space_group": "R3m", "property": "band gap", "method": {"name": "HSE06, without phonons or spin–orbit coupling, but for the values that name the coupling", "program": "dft", "known_error": "In our tests HSE06 closed several narrow gaps, of up to 0.3 eV, and an optical one of 0.75 eV. A zero can also be false where the real crystal has a lower symmetry."}, "values": {"band_gap_eV": 0.0, "band_gap_with_spin_orbit_eV": 0.0}, "structure": {"cell": {"a": 4.191, "c": 22.357}, "sites": [["Ca", "3a", 0, 0, 0], ["Zr", "3a", 0, 0, 0.1703], ["Sb", "3a", 0, 0, 0.5767], ["Sb", "3a", 0, 0, 0.7607]], "relaxed_in": "r²SCAN+rVV10", "starting_structure": "a calculated one from the Alexandria database"}, "ground_state": {"method": "r²SCAN+rVV10", "program": "dft", "energy_above_hull_meV_per_atom": 63, "band_gap_eV": 0.0, "band_gap_with_spin_orbit_eV": 0.0, "magnetic_order": "none"}, "notes_on_the_results": {"notes": ["When HSE06 is made self-consistent with spin–orbit coupling, there is still no gap.", "The remaining notes are on the crystal's structure and ground state.", "The crystal lies 63 meV per atom above another structure of this formula, one from Alexandria in space group R-3m."]}, "run_times": {"this_property": ["HSE06 single point with band energies (4 atoms, 196 k-points, bands at 5 k-points): 37 s on 16 vCPUs (Intel Xeon).", "r²SCAN+SOC single point with band energies (4 atoms, 256 k-points, with a search for the band edges over many further k-points): 11 s on 16 vCPUs (AMD EPYC).", "HSE06+SOC single point with band energies (4 atoms, 196 k-points, bands at 2 k-points): 2.9 min on 16 vCPUs (AMD EPYC).", "r²SCAN single point, 2 runs (4 atoms): 4 s (100 k-points) and 43 s (2,048 k-points) on 4 vCPUs (Intel Xeon).", "r²SCAN single point with band energies (4 atoms, 400 k-points, bands at 213 k-points): 26 s on 4 vCPUs (Intel Xeon).", "Together these used 65 vCPU-minutes."]}}